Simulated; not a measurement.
{"formula": "ScCoAl4", "space_group": "Pmma", "property": "electric field gradients and quadrupole couplings", "method": {"name": "r²SCAN", "program": "dft", "known_error": "In our tests on 74 crystals, 83 quadrupole couplings of various elements lay typically 10% from the measured ones, and within 25% four times in five, though small ones can be far off."}, "notes": ["The gradients are for atoms at rest. Vzz is the tensor's principal value of largest size. A coupling is the size of eQVzz/h, for the isotope's tabulated quadrupole moment Q (Stone, IAEA, INDC(NDS)-0833, 2021). A site's number counts its element's sites in the structure's order.", "The remaining notes are on the crystal's structure and ground state.", "r²SCAN puts the magnetic metals Cr, Fe and Co too low in energy beside many of their compounds, so one that has been made can seem unstable, most of all where that element is among its competing phases."], "caution": "Some of these results are doubtful; see the notes after them.", "structure": {"cell": {"a": 7.532, "b": 3.892, "c": 6.49}, "sites": [["Sc", "2e", 0.25, 0, 0.3898], ["Co", "2e", 0.25, 0, 0.8016], ["Al", "2a", 0, 0, 0], ["Al", "2f", 0.25, 0.5, 0.0498], ["Al", "4j", 0.0671, 0.5, 0.6902]], "relaxed_in": "r²SCAN", "starting_structure": "a calculated one from the Alexandria database"}, "values": {"sites": {"Sc": {"Vzz_1e21_V_per_m2": 2.71, "asymmetry": 0.84, "isotope": "45Sc", "quadrupole_coupling_size_MHz": 14.4, "highest_NQR_line_MHz": 2.85}, "Co": {"Vzz_1e21_V_per_m2": -2.54, "asymmetry": 0.14, "isotope": "59Co", "quadrupole_coupling_size_MHz": 25.8, "highest_NQR_line_MHz": 5.52}, "Al1": {"Vzz_1e21_V_per_m2": -4.6, "asymmetry": 0.06, "Vzz_axis": "towards a neighbouring Co", "isotope": "27Al", "quadrupole_coupling_size_MHz": 16.3, "highest_NQR_line_MHz": 4.89}, "Al2": {"Vzz_1e21_V_per_m2": 1.52, "asymmetry": 0.52, "Vzz_axis": "along a", "isotope": "27Al", "quadrupole_coupling_size_MHz": 5.4, "highest_NQR_line_MHz": 1.55}, "Al3": {"Vzz_1e21_V_per_m2": 1.55, "asymmetry": 0.44, "Vzz_axis": "at 82° to its shortest bond (to Co)", "isotope": "27Al", "quadrupole_coupling_size_MHz": 5.51, "highest_NQR_line_MHz": 1.59}}}, "ground_state": {"method": "r²SCAN", "program": "dft", "energy_above_hull_meV_per_atom": 66, "magnetic_order": "none"}, "notes_on_the_results": {"notes": ["By Löwdin's projections, Al1's p orbital along the axis of Vzz holds 0.85 electrons, and the two across it 0.70 each on average; Al2's p orbital along the axis of Vzz holds 0.70 electrons, and the two across it 0.82 each on average; Al3's p orbital along the axis of Vzz holds 0.75 electrons, and the two across it 0.82 each on average. These counts move charge from anions to cations, so they compare only between sites with like neighbours, and to about 0.03 electron. In our tests an imbalance of under 0.2 electron followed the gradient poorly.", "At Sc and Co, a coarser mesh of k-points may change the gradient by up to a quarter, or by 0.04 × 10²¹ V/m² where it is small.", "Where the asymmetry is near 1, Vzz's sign and axis say little."]}, "run_times": {"this_property": ["r²SCAN single point with electric field gradients, 2 runs (12 atoms): 8 s (480 k-points) and 11 s (924 k-points) on 16 vCPUs (AMD EPYC).", "r²SCAN single point (12 atoms, 480 k-points): 8 s on 16 vCPUs (AMD EPYC).", "Together these used 7.2 vCPU-minutes."]}}